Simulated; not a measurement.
{"formula": "LaRhO3", "space_group": "Pnma", "property": "point defect", "of": {"defect": "Cl on O's site", "site": ["O", "8d", 0.2004, 0.5493, 0.6951]}, "method": {"name": "r²SCAN supercell at one k-point, searched from several starting structures in PBEsol, corrected for its size, and set against HSE06's band edges", "program": "VASP 6.6.1, with our DFT code for the band edges and the permittivity, our DFT code for the search for higher spins, and pydefect 0.10.1 for the correction", "known_error": "Twenty donors' levels were 0.15 eV from measured ones on average, but the seven deeper than 0.1 eV were 0.4 off and the worst 1.4; formation energies were 0.5 eV off for Schottky and Frenkel pairs, nearly all in halides, and a like calculation of neutral oxygen vacancies was 0.8 eV off."}, "notes": ["Charges from +1 to −1 were calculated, in a supercell of 80 atoms whose images lie 11.0 Å apart. There, at one mean-value k-point, away from Γ, VASP relaxed eleven defect structures with PBEsol, and then, with r²SCAN, the best at each charge that the defect held. A relaxation stops, often at its first step in the second functional, once it is predicted to gain under 4 meV more in the first or 8 meV in the second, and that gain is counted. One that runs out of steps may have up to 50 meV left. The size correction (after Kumagai and Oba) uses a static permittivity of 21 to 22 by axis. Of two sites it is on the one that is lowest at a charge of +1, by 0.11 eV in PBEsol. Its other charges were started only there, and on another site its levels may differ.", "Cl₂ and O₂ are taken as no richer than at 1000 K and 1 bar, and all else is at 0 K.", "Only the nearest neighbours are listed, so longer bonds may be left out."], "caution": "Some of these results are doubtful; see the notes after them.", "values": {"host_band_gap_eV": 2.13, "stable_charges": null, "transition_levels": [{"charges": "+1/0", "above_valence_band_eV": 1.64, "below_conduction_band_eV": 0.49}], "formation_energy_with_fermi_level_at_valence_band_top_eV": {"+1": 1.5, "0": 3.14}, "formation_energy_with_fermi_level_in_mid_gap_eV": 2.56, "growth_for_these_energies": {"favours_the_defect": "most", "chemical_potentials_from_elements_at_0_K_eV": {"Cl": -1.56, "O": -1.49}, "in_equilibrium_with": ["elemental Rh", "solid Rh₂O₃ from the Materials Project", "solid LaOCl from the Materials Project"]}, "unpaired_electrons": {"+1": 0, "0": 1}, "capture_of_a_carrier": {"charge_before": 0, "captures": "hole", "zero_phonon_line_eV": 1.64, "relaxation_energy_eV": 0.23, "mean_phonon_energy_meV": 45, "huang_rhys_factor": null, "classical_barrier_to_nonradiative_capture_eV": null, "emission_peak_if_radiative_eV": 1.41, "emission_width_at_300_K_eV": 0.29}}, "structure": {"cell": {"a": 5.751, "b": 7.904, "c": 5.516}, "sites": [["La", "4c", 0.0616, 0.25, 0.4843], ["Rh", "4a", 0, 0, 0], ["O", "4c", 0.4759, 0.25, 0.5966], ["O", "8d", 0.2004, 0.5493, 0.6951]], "relaxed_in": "r²SCAN", "starting_structure": "a measured one from the Crystallography Open Database"}, "ground_state": {"method": "r²SCAN", "program": "our DFT code", "energy_above_hull_meV_per_atom": 0, "magnetic_order": "none"}, "notes_on_the_results": {"notes": ["Aligned by the mean electrostatic potential, HSE06's valence-band top lies 1.00 eV below r²SCAN's, and its conduction-band bottom 0.32 eV above r²SCAN's, whose gap is 0.81 eV with the supercell's settings. Unless it is said below, a deep level stays put while those edges move, so its depth changes by that edge's shift.", "At a charge of +1, it has 2 Rh at 2.25 Å and 3 La at 2.71 to 2.89 Å, where O had 2 Rh at 2.07 Å and 3 La at 2.40 to 2.75 Å. At a charge of 0, with one unpaired electron and 66% of the atoms' spin on two Rh, it has 2 Rh at 2.25 Å and 3 La at 2.74 to 2.87 Å, where O had 2 Rh at 2.07 Å and 3 La at 2.40 to 2.75 Å.", "Where a closed shell's last filled and first empty orbitals lay close in energy and were at least partly localised, our DFT code relaxed it in r²SCAN both without spin and as a triplet. For the charge of −1, where they lay 0.04 eV apart, the triplet puts an electron into the conduction band, and so isn't counted as a state of the defect; its total energy is 0.15 eV lower than the closed shell's. With the true, wider gap the defect might hold such a triplet, so the spin at −1 is unsure in r²SCAN. No state with opposed spins and no net moment was sought.", "For the charge of −1 the higher spin is passed over only for how its spread carriers are counted. With the true, wider gap the defect might hold them otherwise than in r²SCAN, and that spin might then be the lower. So the energy at a charge of −1 turns on that, and isn't settled. That leaves the list of stable charges unsettled.", "At a charge of 0 the defect can capture a hole from the valence-band top, which frees 1.64 eV. The atoms then move, by 1.6 amu^½ Å in mass-weighted distance, and give 0.23 eV to phonons, so the emission peaks at 1.41 eV. Of that relaxation, 0.09 eV is the correction for the cell's size, mostly for the ions' polarisation beyond it. The motion and its forces are only those within the cell. By the forces that set off that motion, the phonons' mean energy is 45 meV. That makes the band 0.24 eV wide at half its height in the cold, and 0.29 eV at 300 K. The classical barrier to capture and the Huang–Rhys factor are too sensitive to the small forces that were left on the initial structure to be given. Any error in HSE06's gap passes into these energies. Stiff modes rule the phonons' mean energy, so a Huang–Rhys factor made from it would be a lower bound. In our tests in GaN, this method's emission peaks were 0.15 to 0.9 eV too low.", "At a charge of −1 the extra electrons spread widely from each of the search's usual starting structures that settled in PBEsol, whose conduction band lies too low. A DX centre isn't ruled out.", "This method gives each carrier all of its band edge's move from r²SCAN to HSE06, or none of it, though a carrier may really take a part. Carriers in a wide orbital are given all of it, which raises the calculated state by 0.6 eV at a charge of −1, and may be too much. So the energy at a charge of −1 turns on that, and isn't settled.", "These numbers aren't settled, and are only for information. The charges that came out stable are +1 and 0. With the Fermi level at the valence-band top, the formation energy came out at 5.83 eV at a charge of −1.", "The remaining notes are on the crystal's structure and ground state.", "Learned potentials relaxed some other structures of this formula and put them higher, and DFT didn't calculate them, so one may still be lower.", "In our tests on compounds of Rh, Ir, Pd, Pt or Au with oxygen or a halogen, so narrow a gap in r²SCAN was typically 45 to 65% narrower than HSE06's, which may itself be too wide."]}, "run_times": {"this_property": ["Our DFT code, r²SCAN single point (20 atoms, 36 k-points): 9 s on 4 vCPUs (AMD EPYC).", "Our DFT code, HSE06 single point with band energies (20 atoms, 64 k-points, bands at 1 k-point): 3.4 min on 16 vCPUs (AMD EPYC).", "Our DFT code, r²SCAN single point with band energies (20 atoms, 90 k-points, bands at 4 k-points): 16 s on 4 vCPUs (AMD EPYC).", "Our DFT code, r²SCAN DFPT Γ-point phonons, permittivity and Born charges with their ground state (20 atoms, 96 k-points, further k-points of its own for the field's response): 2.0 min on 16 vCPUs (AMD EPYC).", "pydefect, finite-size charge corrections, 18 runs: 2 to 4 s each on 4 vCPUs (AMD EPYC), summing to 48 s.", "Our DFT code, r²SCAN relaxation of a supercell's atoms, to compare its spins, 2 runs (80 atoms, 1 k-point): 75 s (2 steps) and 5.5 min (spin-polarised, 3 steps) on 4 vCPUs (Intel Xeon).", "Its runs, timed or not, include those on the perfect crystal, and any on an element, but not those behind its hull of competing phases."]}}